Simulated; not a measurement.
{"formula": "FeVTe2", "space_group": "P2_1/c", "property": "a calculation that gave no result", "of": {"calculation": "the spins' linear response", "settings": {"transition": "Néel", "functional": "r2SCAN"}}, "method": {"name": "the spins' linear response, for the crystal as relaxed in r²SCAN+rVV10", "program": "dft"}, "notes": ["The remaining notes are on the crystal's structure and ground state.", "r²SCAN's large moments can open a gap in a chalcogenide or pnictide of Fe, Co or Ni that is really a metal, as FeSe is, though a real gap may also be over twice as wide.", "r²SCAN+rVV10 can choose the wrong magnetic order, or give one to a crystal that really has none.", "r²SCAN puts the magnetic metals Cr, Fe and Co too low in energy beside many of their compounds, so this crystal's energy above the hull may be too high."], "caution": "The crystal's structure or ground state is in some doubt; see the notes after the results.", "structure": {"cell": {"a": 8.161, "b": 6.406, "c": 8.167, "beta": 116.93}, "sites": [["Fe", "4e", 0.1146, 0.1277, 0.0622], ["V", "4e", 0.0201, 0.539, 0.8084], ["Te", "4e", 0.2165, 0.7316, 0.1422], ["Te", "4e", 0.3071, 0.2452, 0.4009]], "relaxed_in": "r²SCAN+rVV10", "starting_structure": "a calculated one from the Alexandria database"}, "ground_state": {"method": "r²SCAN+rVV10", "program": "dft", "energy_above_hull_meV_per_atom": 49, "magnetic_order": "antiferromagnetic", "kind_of_order_is_decided_in_this_method": false}, "notes_on_the_results": {"notes": ["The calculation in r²SCAN gave no ordering temperature. The response didn't end in the time that it was given, so there are no values.", "The remaining notes are on the crystal's structure and ground state.", "The magnetic order is undecided, since the lowest states are too close to rank with confidence."]}, "run_times": {"this_calculation": ["r²SCAN single point (32 atoms, 24 k-points, spin-polarised, light settings): 31 s on 16 vCPUs (Intel Xeon).", "r²SCAN single point with exchange couplings, unfinished (32 atoms, 120 k-points, spin-polarised): 5.0 h on 32 vCPUs (Intel Xeon).", "Together these used 160 vCPU-hours."]}}